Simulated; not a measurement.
{"material": "amorphous Si₂N₂O", "defect": "Ru in place of Si", "method": "These results are calculated by density functional theory, in the hybrid HSE06 unless a key names another functional. The film is modelled by 6 periodic cells, with no surface, which were chosen from 32 for a low energy, a wide gap and few dangling bonds. First the learned potential PET-MAD-S 1.6 quenched 1 from the melt at about 60 K/ps, with springs to keep hot anions from pairing; learned NEP potentials quenched 5 from the melt at about 4 K/ps and a chosen density, with springs against gas molecules, and the learned PET-MAD-S 1.6 annealed those. r²SCAN then aged each by keeping whichever of over 100 local disturbances lowered it, and r²SCAN+rVV10 relaxed it to zero stress. Plain r²SCAN then relaxed its atoms once more. Each site is a random Si atom of a cell. The film only relaxes about the defect, and isn't melted or annealed with it, so an impurity that was there during growth may be bonded otherwise. Our plane-wave PAW DFT code relaxed each charge at fixed volume and spin, first in r²SCAN (500 eV) from distorted starts and from the neighbouring charges' structures, and then in HSE06 (450 eV) from the best of those, at the k-point (¼, ¼, ¼), with Γ too for the band edges. Spin–orbit coupling and zero-point motion are left out. Charged cells have Kumagai and Oba's correction, and vertical levels that of Gake et al., both in our own code, with the film's dielectric constants from perturbation theory in r²SCAN, at Γ in one to three of its cells.", "known_error": "In our tests, mostly on vacancies, H and main-group guests in oxides and nitrides, a site's thermodynamic level in HSE06 moved by 0.05 eV in VASP at the same structures (root mean square), by 0.2 in a cell four times as large, and by 0.2 with 60% more starts, which moved a mean of six sites by 0.1. Most hardly moved, and a few by 1 eV or more. Those starts moved HSE06's vertical levels by 0.4 eV, and formation energies in both HSE06 and r²SCAN by 0.2, apart from two sites in Si₃N₄. Where we compared them, HSE06's gaps of such cells lay from about 1.5 eV under measured ones (SiO₂ and AlN) to about 1 over (Nb₂O₅), so whether a level near an edge is in a real film's gap isn't settled.", "check_against_measurements": "We found no measured level of an identified defect in an amorphous nitride. In HSE06, eleven vertical levels in amorphous oxides were 0.9 eV from measured absorption, photoemission and detrapping energies (root mean square), which misses our bar of 0.6, though an absorption also has the attraction that these leave out. The error in a change was 1.2 eV, against 2.1 for predicting none. HSE06's thermodynamic levels in two silicate glasses failed against redox potentials in melts: under 80% of pairs were in order, and changes were worse than predicting none. A melt compensates each charge and these cells don't, and the errors follow the defect's charge, by about 1 eV for each unit.", "definitions": "A level is the Fermi level at which two relaxed charges are equal in energy, whatever barrier lies between them. A vertical level keeps the atoms of its first charge, and has no attraction between electron and hole. Each method's edges are its own highest filled and lowest empty levels of the same cell with nothing added. They can be tail states, and they and the film's own traps can lie on the miscoordinated atoms that a fast quench leaves. U is the level at which a charge gains an electron less that at which it loses one. It is given only at sites where every carrier is on or beside the defect, and the spin on the Ru changes in both steps with no bond between anions made or broken, so its mean needn't be the difference of the mean levels. A carrier counts as spread if under about half of it lies in a sphere of 15 atoms' volume. So small a cell can't hold a shallow, hydrogen-like state. A state with no unpaired electron is spin-restricted. Each method has its own state of each charge, which is the lowest that it found, except that one with a spread carrier has to be 0.7 eV lower to count, and one with a carrier trapped elsewhere 0.5 eV. Charges that weren't tried can be lower, as the film itself can trap further carriers. A bond is any contact within 0.45 Å of the covalent radii's sum that no third atom bridges at over 80°. Formation energies have the Fermi level at the method's own valence edge, and exchange atoms with hcp Ru and Si. They leave out what the glass itself gained, where undoing the defect shows a gain. If the Ru held all the change, its formal valence would be the charge plus 4. An atom's spin or share is that in its Voronoi cell.", "charges_tried": ["+2", "+1", "0", "−1", "−2"], "site": "3 of 6", "place_angstrom": [8.14, 5.13, 6.73], "bonds_of_the_Si_that_was_there_in_r2scan": "O at 1.65, N at 1.71, N at 1.74, N at 1.79 Å", "the_host_cells_atoms_by_number_of_bonds_in_r2scan": {"N": {"2": 1, "3": 42, "4": 1}, "O": {"2": 22}, "Si": {"4": 44}}, "structure_before_relaxing_made_from_the_r2scan_host": {"lattice_angstrom": [[10.882, 0.043, 0.028], [0.043, 10.531, -0.112], [0.028, -0.112, 10.928]], "positions_angstrom": {"N1": [3.54, 1.75, 7.59], "N2": [4.37, 1.35, 4.31], "N3": [6.91, 5.54, 5.62], "N4": [8.77, 7.48, 9.7], "N5": [7.25, 0.51, 3.97], "N6": [9.35, 7.92, 1.51], "N7": [2.83, 6.59, 3.69], "N8": [6.58, 8.0, 3.61], "N9": [4.87, 3.47, 5.88], "N10": [1.33, 0.74, 10.61], "N11": [2.66, 8.43, 6.0], "N12": [3.5, 10.51, 1.54], "N13": [9.22, 5.3, 0.28], "N14": [0.47, 10.29, 5.78], "N15": [8.69, 10.05, 10.65], "N16": [6.85, 6.48, 1.31], "N17": [10.92, 7.11, 3.71], "N18": [3.89, 5.09, 1.37], "N19": [2.04, 6.16, 10.32], "N20": [1.95, 9.88, 8.11], "N21": [6.34, 1.31, 6.62], "N22": [5.47, 5.63, 9.98], "N23": [1.88, 7.98, 1.6], "N24": [10.77, 5.55, 8.6], "N25": [2.93, 4.0, 3.85], "N26": [4.69, 7.68, 1.34], "N27": [8.09, 1.67, 8.77], "N28": [4.8, 7.43, 5.56], "N29": [6.72, 2.89, 4.08], "N30": [7.58, 9.65, 8.17], "N31": [2.05, 2.85, 5.73], "N32": [10.25, -0.04, 8.55], "N33": [5.35, 5.42, 3.75], "N34": [8.02, 5.11, 8.52], "N35": [9.54, 5.86, 6.01], "N36": [0.86, 2.49, 1.92], "N37": [0.3, 8.65, 10.29], "N38": [3.69, 9.12, 3.49], "N39": [1.55, 3.73, 10.6], "N40": [7.3, 3.44, 10.73], "N41": [10.88, 4.27, 4.09], "N42": [4.73, 9.72, 7.41], "N43": [5.84, 3.13, 8.7], "N44": [8.96, 3.05, 2.29], "O45": [6.29, 0.71, 10.39], "O46": [0.34, 7.77, 7.07], "O47": [1.95, 0.72, 3.89], "O48": [6.03, 8.27, 9.91], "O49": [2.86, 8.91, 10.51], "O50": [10.34, 1.63, 4.09], "O51": [3.95, 7.26, 8.25], "O52": [1.28, 5.48, 6.0], "O53": [9.19, 1.22, 6.46], "O54": [0.64, 2.01, 7.7], "O55": [7.22, 1.41, 1.57], "O56": [8.78, 5.78, 3.1], "O57": [8.95, 8.87, 4.18], "O58": [8.04, 3.49, 6.53], "O59": [10.03, 2.57, 10.71], "O60": [1.28, 5.42, 1.89], "O61": [6.84, 9.31, 5.75], "O62": [6.55, 7.17, 7.9], "O63": [6.74, 9.43, 1.44], "O64": [3.84, 0.51, 9.84], "O65": [0.08, 9.72, 2.98], "O66": [2.2, 4.15, 8.12], "Si67": [9.97, 5.73, 4.25], "Si68": [1.35, 4.88, 9.32], "Si69": [1.69, 7.78, 10.83], "Si70": [1.44, 6.79, 2.74], "Si71": [4.1, 8.18, 6.9], "Si72": [7.39, 8.16, 8.93], "Si73": [6.05, 1.45, 4.75], "Si74": [6.26, 7.97, 1.94], "Si75": [8.88, 3.58, 0.58], "Si76": [2.27, 5.05, 0.65], "Si77": [10.57, 2.9, 3.01], "Si78": [2.83, 0.15, 0.1], "Si79": [5.19, 6.1, 0.76], "Si80": [2.08, 2.7, 7.38], "Si81": [3.43, 8.73, 1.81], "Si82": [6.05, 4.27, 4.82], "Si83": [6.04, 6.73, 4.68], "Si84": [7.97, 2.02, 7.12], "Si85": [0.76, 10.09, 9.39], "Si86": [3.78, 5.25, 3.12], "Si87": [1.28, 9.05, 6.69], "Si88": [0.08, 6.16, 6.92], "Si89": [3.43, 7.88, 4.6], "Si90": [3.47, 0.17, 8.29], "Si91": [5.33, 7.04, 9.05], "Si92": [7.73, 2.02, 2.98], "Si93": [10.62, 0.82, 7.11], "Si94": [6.78, 2.12, 9.77], "Si95": [1.5, 4.24, 4.89], "Si96": [6.36, 10.09, 7.05], "Si97": [6.67, 4.49, 9.46], "Si98": [7.17, 0.12, 0.64], "Si99": [3.39, 0.25, 3.37], "Si100": [0.43, 0.3, 4.22], "Si101": [3.54, 2.79, 4.89], "Si102": [10.03, 8.44, 3.06], "Si103": [8.55, 6.32, 1.54], "Si104": [0.7, 2.42, 0.31], "Si105": [5.05, 2.54, 7.3], "Si106": [9.27, 5.8, 9.52], "Si107": [8.68, 0.1, 9.11], "Si108": [9.56, 8.53, 10.86], "Si109": [7.42, 9.37, 4.25], "Ru110": [8.14, 5.13, 6.73]}}, "gap_in_hse06_ev": 4.23, "gap_in_r2scan_ev": 3.28, "levels": [{"charges": "+2/+1", "above_valence_edge_in_hse06_ev": 0.0, "below_conduction_edge_in_hse06_ev": 4.24, "above_valence_edge_in_r2scan_ev": -0.65, "notes_on_hse06": ["Here it lies below the valence edge, so charge +2 is at best metastable.", "Here a carrier lies mainly on the film's atoms beyond the defect's first neighbours at charge +2, in a trap that the film has anyway or that the defect made."]}, {"charges": "+1/0", "above_valence_edge_in_hse06_ev": 0.04, "below_conduction_edge_in_hse06_ev": 4.2, "above_valence_edge_in_r2scan_ev": -0.29}, {"charges": "0/−1", "above_valence_edge_in_hse06_ev": 1.38, "below_conduction_edge_in_hse06_ev": 2.86, "above_valence_edge_in_r2scan_ev": 0.97}, {"charges": "−1/−2", "above_valence_edge_in_hse06_ev": 3.1, "below_conduction_edge_in_hse06_ev": 1.14, "above_valence_edge_in_r2scan_ev": 2.48}], "vertical_levels": [{"from_charge": "+1", "to_charge": "0", "above_valence_edge_in_hse06_ev": 0.81, "below_conduction_edge_in_hse06_ev": 3.43}, {"from_charge": "0", "to_charge": "−1", "above_valence_edge_in_hse06_ev": 2.32, "below_conduction_edge_in_hse06_ev": 1.92}, {"from_charge": "−1", "to_charge": "0", "above_valence_edge_in_hse06_ev": 0.5, "below_conduction_edge_in_hse06_ev": 3.73}, {"from_charge": "−1", "to_charge": "−2", "above_valence_edge_in_hse06_ev": 3.95, "below_conduction_edge_in_hse06_ev": 0.28}, {"from_charge": "−2", "to_charge": "−1", "above_valence_edge_in_hse06_ev": 2.37, "below_conduction_edge_in_hse06_ev": 1.87}], "u_by_charge_in_hse06_ev": {"0": 1.34, "−1": 1.72}, "states_in_hse06": [{"charge": "+2", "unpaired_electrons": 2, "carriers": "some trapped elsewhere in the film", "formation_energy_in_r2scan_ev": 7.19, "correction_included_in_hse06_ev": 1.3, "bonds_of_the_added_Ru": "N at 1.80, N at 1.84, O at 1.88, N at 1.93 Å", "atoms_with_most_spin": [{"atom": "N36", "spin": 0.84, "from_the_added_atom_angstrom": 6.6, "bonds": "Si at 1.72, Si at 1.72 Å"}, {"atom": "Ru110", "spin": 0.62}, {"atom": "N35", "spin": 0.19, "from_the_added_atom_angstrom": 1.8, "bonds": "Si at 1.79, Si at 1.82, Ru at 1.84 Å"}, {"atom": "N34", "spin": 0.11, "from_the_added_atom_angstrom": 1.9, "bonds": "Si at 1.74, Si at 1.74, Ru at 1.93 Å"}], "unpaired_electrons_tried_in_either_method": [0, 2], "starts": {"HSE06": 2, "r²SCAN": 16}, "largest_force_ev_per_angstrom": 0.017, "relaxed_positions_of_atoms_that_moved_over_0.15_angstrom": {"N34": [7.98, 5.01, 8.71], "N35": [9.62, 5.97, 5.91], "O53": [9.25, 1.38, 6.47], "O58": [7.77, 3.49, 6.51], "Si97": [6.59, 4.42, 9.57], "Ru110": [8.16, 5.3, 6.81]}}, {"charge": "+1", "unpaired_electrons": 1, "carriers": "on or beside the defect", "lowest_of_the_charges_tried_at_fermi_levels": "below 0.04 eV", "formation_energy_in_r2scan_ev": 6.54, "correction_included_in_hse06_ev": 0.41, "bonds_of_the_added_Ru": "N at 1.81, N at 1.84, O at 1.88, N at 1.92 Å", "atoms_with_most_spin": [{"atom": "Ru110", "spin": 0.61}, {"atom": "N35", "spin": 0.18, "from_the_added_atom_angstrom": 1.8, "bonds": "Si at 1.79, Si at 1.83, Ru at 1.84 Å"}, {"atom": "N34", "spin": 0.13, "from_the_added_atom_angstrom": 1.9, "bonds": "Si at 1.75, Si at 1.75, Ru at 1.92 Å"}], "other_minima": [{"uncorrected_energy_over_this_in_hse06_ev": -0.37, "unpaired_electrons": 3, "carriers": "some trapped elsewhere in the film"}], "unpaired_electrons_tried_in_either_method": [1, 3], "starts": {"HSE06": 2, "r²SCAN": 18}, "largest_force_ev_per_angstrom": 0.047, "relaxed_positions_of_atoms_that_moved_over_0.15_angstrom": {"N34": [7.98, 5.02, 8.7], "N35": [9.63, 5.97, 5.9], "O58": [7.73, 3.48, 6.53], "Si97": [6.59, 4.42, 9.57], "Ru110": [8.18, 5.28, 6.8]}}, {"charge": "0", "unpaired_electrons": 2, "carriers": "on or beside the defect", "lowest_of_the_charges_tried_at_fermi_levels": "above 0.04 eV and below 1.38 eV", "formation_energy_in_r2scan_ev": 6.25, "bonds_of_the_added_Ru": "N at 1.88, N at 1.91, O at 1.92, N at 1.98, O at 2.35 Å", "atoms_with_most_spin": [{"atom": "Ru110", "spin": 1.33}, {"atom": "N35", "spin": 0.22, "from_the_added_atom_angstrom": 1.9, "bonds": "Si at 1.76, Si at 1.77, Ru at 1.91 Å"}, {"atom": "N3", "spin": 0.15, "from_the_added_atom_angstrom": 1.9, "bonds": "Si at 1.72, Si at 1.72, Ru at 1.88 Å"}], "other_minima": [{"uncorrected_energy_over_this_in_hse06_ev": 0.07, "unpaired_electrons": 0}, {"uncorrected_energy_over_this_in_hse06_ev": 0.35, "unpaired_electrons": 4}], "unpaired_electrons_tried_in_either_method": [0, 2, 4], "starts": {"HSE06": 4, "r²SCAN": 19}, "largest_force_ev_per_angstrom": 0.033, "relaxed_positions_of_atoms_that_moved_over_0.15_angstrom": {"N3": [6.98, 5.61, 5.41], "N34": [7.97, 4.95, 8.84], "N35": [9.57, 6.01, 5.89], "N40": [7.24, 3.32, 10.88], "O51": [4.06, 7.18, 8.18], "O55": [7.39, 1.32, 1.58], "O58": [7.84, 3.52, 6.58], "O62": [6.71, 7.02, 7.9], "Si97": [6.6, 4.38, 9.64], "Ru110": [8.09, 5.39, 6.92]}}, {"charge": "−1", "unpaired_electrons": 3, "carriers": "on or beside the defect", "lowest_of_the_charges_tried_at_fermi_levels": "above 1.38 eV and below 3.10 eV", "formation_energy_in_r2scan_ev": 7.21, "correction_included_in_hse06_ev": 0.12, "bonds_of_the_added_Ru": "N at 1.88, N at 1.98, O at 2.02, N at 2.05, O at 2.39 Å", "atoms_with_most_spin": [{"atom": "Ru110", "spin": 2.22}, {"atom": "N35", "spin": 0.22, "from_the_added_atom_angstrom": 2.0, "bonds": "Si at 1.70, Si at 1.72, Ru at 1.98 Å"}, {"atom": "N3", "spin": 0.11, "from_the_added_atom_angstrom": 1.9, "bonds": "Si at 1.70, Si at 1.71, Ru at 1.88 Å"}, {"atom": "O58", "spin": 0.1, "from_the_added_atom_angstrom": 2.0, "bonds": "Si at 1.57, Ru at 2.02 Å"}], "other_minima": [{"uncorrected_energy_over_this_in_hse06_ev": 0.12, "unpaired_electrons": 1}, {"uncorrected_energy_over_this_in_hse06_ev": 1.09, "unpaired_electrons": 5}], "unpaired_electrons_tried_in_either_method": [1, 3, 5], "starts": {"HSE06": 3, "r²SCAN": 21}, "largest_force_ev_per_angstrom": 0.045, "relaxed_positions_of_atoms_that_moved_over_0.15_angstrom": {"N3": [7.01, 5.61, 5.34], "N34": [8.03, 4.92, 8.86], "N35": [9.66, 6.1, 5.89], "N40": [7.24, 3.32, 10.89], "N43": [5.77, 3.05, 8.83], "O53": [9.23, 1.46, 6.53], "O55": [7.46, 1.3, 1.59], "O58": [7.5, 3.48, 6.62], "O62": [6.63, 6.99, 7.92], "Si97": [6.64, 4.39, 9.63], "Ru110": [8.08, 5.4, 6.87]}}, {"charge": "−2", "unpaired_electrons": 2, "carriers": "on or beside the defect", "lowest_of_the_charges_tried_at_fermi_levels": "above 3.10 eV", "formation_energy_in_r2scan_ev": 9.69, "correction_included_in_hse06_ev": 0.78, "bonds_of_the_added_Ru": "N at 1.92, N at 2.00, O at 2.02, N at 2.10 Å", "atoms_with_most_spin": [{"atom": "Ru110", "spin": 1.57}, {"atom": "N35", "spin": 0.11, "from_the_added_atom_angstrom": 2.0, "bonds": "Si at 1.67, Si at 1.70, Ru at 2.00 Å"}], "other_minima": [{"uncorrected_energy_over_this_in_hse06_ev": 0.07, "unpaired_electrons": 2}, {"uncorrected_energy_over_this_in_hse06_ev": 0.21, "unpaired_electrons": 0}, {"uncorrected_energy_over_this_in_hse06_ev": 0.55, "unpaired_electrons": 4}], "unpaired_electrons_tried_in_either_method": [0, 2, 4], "starts": {"HSE06": 4, "r²SCAN": 17}, "largest_force_ev_per_angstrom": 0.011, "relaxed_positions_of_atoms_that_moved_over_0.15_angstrom": {"N3": [7.06, 5.57, 5.33], "N27": [7.97, 1.57, 8.83], "N34": [8.03, 4.88, 8.84], "N35": [9.7, 6.24, 5.86], "N40": [7.23, 3.32, 10.91], "N43": [5.71, 3.03, 8.89], "O45": [6.26, 0.62, 10.55], "O46": [0.45, 7.82, 7.21], "O53": [9.22, 1.53, 6.55], "O55": [7.53, 1.27, 1.61], "O58": [7.26, 3.42, 6.76], "Si94": [6.71, 2.04, 9.89], "Si97": [6.65, 4.38, 9.61]}}]}